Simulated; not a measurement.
{"material": "amorphous SiO₂/largely crystalline HfO₂ with an oxide layer of La", "family": "dipole layers between amorphous silica and largely crystalline hafnia", "design": {"dopant": "La", "codopant": null, "share": 50}, "added_cations_1e14_per_cm2": {"La": 7.26}, "method": "Learned potentials made this structure. NEP89 quenched the two films, and PET-MAD relaxed them, and then, with every mass set to 25 u, melted the middle of the stack at 5000 K, held it at 3200 K for 4.5 ps, cooled it to 1400 K in 9 ps and then to 100 K, and relaxed it. r²SCAN at 500 eV (PAW, Γ point, dipole correction) then relaxed it for up to 12 steps, towards 0.12 eV/Å. Atoms tagged 0 stayed where the potentials put them, and those tagged 2 moved as one body. The undoped stacks' and crystalline oxides' values were calculated beforehand in the DFT code, with the same PAW files. A threshold shift is the vacuum step of a blank, which is the same stack with a layer of HfO₂, less this stack's.", "check_against_measurements": "This method missed its check: for six elements, differences between mean shifts were 0.32 V off, where 0.25 was allowed and predicting no change gives 0.44. That supports a large change's direction, and not its size. The other quantities are unchecked.", "limits": "There is no silicon channel, gate metal or fixed charge, and the layer was put at the interface by hand. The potentials have no explicit long-range electrostatics. PET-MAD's energies favour large dipoles more than r²SCAN's do, so it probably exaggerates differences between layers. The slab's free faces can set its gap. The melt's height is fixed by an assumed volume for each oxide, which the added thickness mostly repeats.", "note": "This is one small glass. Its step scatters from glass to glass by 0.6 to 1.2 V, depending on the layer, so only the mean of many is a prediction. A state's shares are as the DFT code divides it among the atoms, and another division would give other shares.", "zero_of_the_shifts": "The blank only adds HfO₂ to HfO₂, which should shift nothing, yet its vacuum step lies 0.26 ± 0.05 V from that of the stack with no layer, for an unknown cause. So the zero of these shifts is unsure by about that much, and those from the blank were mostly more negative than the measured ones.", "threshold_shift_of_all_cells_V": {"mean": -0.573, "standard_error": 0.06, "cells": 127, "mean_from_the_stack_with_no_layer": -0.309}, "r2SCAN": {"vacuum_step_hafnia_less_silica_eV": -0.777, "slab_gap_eV": 4.199, "highest_filled_state_shares": {"O": 0.95, "Si": 0.0, "Hf": 0.05, "La": 0.0}, "lowest_empty_state_shares": {"O": 0.1, "Si": 0.01, "Hf": 0.04, "La": 0.86}, "threshold_shift_V": -0.899, "largest_force_left_eV_per_angstrom": 0.099, "dopants": {"La": {"effective_coordination_number": 5.49, "oxygen_bond_angstrom": 2.434, "share_of_its_oxygens_on_Si": 0.39, "share_of_its_oxygens_on_Hf": 0.68}}, "Si_O_Si_bridges": 42, "oxygens_on_one_Si": 12, "O_O_bonds": 0}, "structure_from_the_learned_potentials": {"cell_angstrom": [10.5, 10.5, 30.0], "elements": "O O O O Si O O Si Si Si O O Si O O O O Si Si O O O O O Si Si O Si O O O O O Si Si Si O Si Si Si Si O O O O O O Si O O O O O O O O O O Si Si Si O O Si O O Si O O O Si O O O Hf O O Hf O O O Hf O O Hf O Hf Hf O O O O Hf Hf Hf O O O Hf Hf O O O O O O O Hf Hf Hf Hf O O Hf Hf O O O O Hf O O Hf Hf O Hf O Hf O O O Hf O O O O O O Hf O O O O O O O La O O O O La La O La La O O O O La La O La", "tags": "01001011111001110110111010011010100000000111001001101010000100000110111021211212122221222112111221122222221111111222111112112112121212122222121111111111111111111111", "positions_angstrom": [[6.782, 2.084, 7.707], [1.194, 7.221, 12.568], [2.41, 1.189, 8.504], [6.141, 0.869, 5.467], [1.45, 5.607, 12.47], [6.708, 7.78, 6.736], [7.081, 7.41, 10.687], [10.278, 1.945, 11.191], [10.221, 4.829, 9.972], [8.211, 8.096, 14.526], [0.796, 4.172, 16.849], [4.824, 8.987, 5.588], [7.979, 6.825, 7.154], [5.562, 4.166, 12.515], [4.798, 6.222, 9.991], [0.951, 5.226, 10.964], [10.348, 5.186, 8.389], [2.328, 0.506, 9.989], [8.531, 7.185, 10.077], [9.706, 1.882, 8.11], [1.253, 1.343, 10.892], [9.681, 8.05, 10.855], [9.994, 3.281, 10.314], [5.014, 4.557, 7.904], [5.132, 10.454, 11.096], [10.426, 5.354, 6.774], [1.465, 5.712, 6.322], [3.69, 2.598, 14.439], [2.034, 9.443, 9.603], [2.702, 5.34, 8.6], [3.427, 2.754, 12.818], [10.083, 3.88, 6.217], [9.745, 2.21, 12.685], [9.359, 0.531, 8.944], [7.016, 2.098, 6.094], [4.957, 0.007, 6.195], [5.346, 5.989, 5.646], [6.513, 0.741, 8.564], [1.21, 9.049, 8.228], [5.143, 7.518, 6.255], [9.977, 2.309, 6.563], [0.308, 9.637, 12.744], [9.271, 7.583, 13.424], [2.303, 1.984, 14.971], [9.336, 6.486, 6.278], [7.905, 10.429, 8.583], [3.64, 0.554, 10.908], [2.366, 6.455, 7.472], [0.948, 1.643, 6.228], [5.721, 0.233, 12.584], [6.067, 0.943, 10.122], [7.331, 5.355, 7.343], [9.01, 8.212, 15.974], [8.602, 1.874, 5.754], [3.963, 3.761, 10.361], [1.222, 7.476, 8.018], [6.362, 3.542, 5.694], [3.753, 7.246, 7.118], [2.174, 0.802, 6.908], [5.481, 7.385, 10.961], [5.979, 4.816, 6.624], [10.334, 9.829, 8.503], [5.356, 10.391, 7.793], [4.13, 4.898, 9.22], [1.809, 9.721, 6.88], [3.085, 5.276, 12.454], [4.039, 3.999, 11.978], [3.577, 0.885, 6.088], [7.426, 9.45, 14.206], [8.878, 5.626, 10.405], [10.365, 8.175, 12.334], [8.545, 7.534, 8.473], [7.631, 5.526, 22.706], [10.184, 9.425, 19.745], [2.379, 6.645, 23.003], [2.524, 6.876, 20.845], [9.414, 1.412, 20.901], [9.381, 1.394, 23.004], [7.325, 6.243, 19.077], [7.629, 8.052, 22.514], [0.657, 1.403, 18.606], [4.129, 4.061, 24.103], [4.121, 2.805, 22.52], [5.88, 8.018, 24.466], [2.379, 1.396, 23.004], [0.405, 6.883, 18.52], [5.881, 6.644, 22.998], [4.129, 9.311, 24.101], [2.382, 5.211, 24.533], [4.422, 0.561, 18.617], [7.781, 3.023, 14.736], [0.626, 8.052, 22.517], [7.35, 6.978, 17.024], [3.452, 8.372, 16.724], [4.259, 2.0, 19.956], [5.883, 5.21, 24.526], [0.628, 2.802, 22.522], [6.489, 0.634, 16.418], [6.178, 10.118, 18.196], [5.881, 1.394, 23.003], [9.38, 2.766, 24.474], [2.377, 8.018, 24.472], [5.88, 10.458, 24.529], [2.381, 10.46, 24.53], [4.129, 0.279, 22.711], [7.629, 2.802, 22.519], [5.813, 3.208, 19.131], [9.33, 5.424, 19.065], [7.671, 2.24, 20.161], [1.323, 3.32, 18.528], [3.913, 8.44, 20.478], [5.676, 6.826, 20.885], [3.899, 7.697, 18.613], [0.63, 9.307, 24.101], [7.63, 9.306, 24.1], [9.381, 10.457, 24.531], [3.806, 9.493, 14.996], [8.936, 5.746, 17.068], [0.426, 4.432, 19.77], [7.349, 7.842, 20.326], [8.451, 3.657, 19.064], [7.63, 0.277, 22.712], [0.698, 0.544, 20.4], [5.667, 10.21, 14.81], [9.379, 8.015, 24.469], [0.745, 7.762, 20.272], [2.148, 9.397, 20.361], [7.632, 4.06, 24.099], [5.919, 1.436, 20.934], [9.379, 5.209, 24.528], [5.886, 5.561, 16.922], [0.63, 4.059, 24.106], [2.438, 1.519, 20.829], [5.879, 2.77, 24.471], [1.513, 8.927, 16.562], [0.63, 0.276, 22.711], [0.632, 5.524, 22.713], [2.379, 2.769, 24.476], [9.382, 6.643, 23.0], [4.121, 8.054, 22.517], [7.714, 8.618, 18.381], [4.129, 5.528, 22.712], [5.835, 9.23, 20.103], [3.25, 3.543, 18.95], [7.7, 0.848, 18.731], [5.179, 7.187, 12.513], [7.124, 2.36, 12.744], [9.327, 6.858, 20.74], [10.282, 0.814, 15.658], [7.148, 6.915, 14.923], [5.061, 1.672, 14.605], [4.933, 6.012, 14.383], [9.664, 10.105, 17.445], [5.064, 8.928, 10.566], [4.901, 5.371, 19.071], [10.326, 2.988, 14.907], [0.787, 4.942, 13.787], [3.077, 6.71, 15.866], [9.252, 0.864, 10.519], [5.631, 8.709, 16.667], [1.544, 10.316, 14.495], [0.594, 6.5, 16.147], [4.251, 3.894, 15.241], [6.286, 3.027, 16.496]]}, "structure_after_r2SCAN": {"cell_angstrom": [10.5, 10.5, 30.0], "elements": "O O O O Si O O Si Si Si O O Si O O O O Si Si O O O O O Si Si O Si O O O O O Si Si Si O Si Si Si Si O O O O O O Si O O O O O O O O O O Si Si Si O O Si O O Si O O O Si O O O Hf O O Hf O O O Hf O O Hf O Hf Hf O O O O Hf Hf Hf O O O Hf Hf O O O O O O O Hf Hf Hf Hf O O Hf Hf O O O O Hf O O Hf Hf O Hf O Hf O O O Hf O O O O O O Hf O O O O O O O La O O O O La La O La La O O O O La La O La", "tags": "01001011111001110110111010011010100000000111001001101010000100000110111021211212122221222112111221122222221111111222111112112112121212122222121111111111111111111111", "positions_angstrom": [[6.782, 2.084, 7.707], [1.371, 7.221, 12.414], [2.41, 1.189, 8.504], [6.141, 0.869, 5.467], [1.547, 5.593, 12.358], [6.708, 7.78, 6.736], [7.131, 7.415, 10.709], [10.305, 1.951, 11.153], [10.221, 4.816, 9.954], [8.286, 7.972, 14.143], [0.725, 4.075, 16.841], [4.824, 8.987, 5.588], [7.979, 6.825, 7.154], [5.602, 4.071, 12.376], [4.837, 6.211, 9.96], [0.982, 5.202, 10.889], [10.348, 5.186, 8.389], [2.332, 0.49, 9.973], [8.561, 7.158, 10.058], [9.706, 1.882, 8.11], [1.28, 1.353, 10.868], [9.824, 7.99, 10.657], [10.008, 3.264, 10.26], [5.014, 4.557, 7.904], [5.138, 10.432, 11.006], [10.426, 5.354, 6.774], [1.465, 5.712, 6.322], [3.738, 2.518, 14.43], [2.04, 9.429, 9.596], [2.702, 5.34, 8.6], [3.485, 2.649, 12.789], [10.083, 3.88, 6.217], [9.806, 2.233, 12.639], [9.359, 0.531, 8.944], [7.016, 2.098, 6.094], [4.957, 0.007, 6.195], [5.346, 5.989, 5.646], [6.513, 0.741, 8.564], [1.21, 9.049, 8.228], [5.143, 7.518, 6.255], [9.977, 2.309, 6.563], [0.383, 9.629, 12.485], [9.438, 7.455, 13.137], [2.309, 2.043, 14.986], [9.336, 6.486, 6.278], [7.905, 10.429, 8.583], [3.638, 0.516, 10.893], [2.366, 6.455, 7.472], [0.948, 1.643, 6.228], [5.741, 0.211, 12.468], [6.048, 0.992, 10.092], [7.331, 5.355, 7.343], [9.083, 8.097, 15.592], [8.602, 1.874, 5.754], [3.95, 3.699, 10.29], [1.222, 7.476, 8.018], [6.362, 3.542, 5.694], [3.753, 7.246, 7.118], [2.174, 0.802, 6.908], [5.51, 7.405, 10.905], [5.979, 4.816, 6.624], [10.334, 9.829, 8.503], [5.356, 10.391, 7.793], [4.13, 4.898, 9.22], [1.809, 9.721, 6.88], [3.148, 5.18, 12.358], [4.067, 3.877, 11.91], [3.577, 0.885, 6.088], [7.482, 9.289, 13.779], [8.871, 5.592, 10.394], [10.527, 8.142, 12.116], [8.545, 7.534, 8.473], [7.861, 5.171, 22.174], [10.35, 9.101, 19.244], [2.609, 6.29, 22.471], [2.759, 6.571, 20.297], [9.609, 1.108, 20.381], [9.611, 1.039, 22.472], [7.735, 5.915, 18.558], [7.859, 7.698, 21.982], [0.836, 1.111, 18.141], [4.359, 3.707, 23.571], [4.351, 2.45, 21.988], [6.11, 7.663, 23.934], [2.609, 1.042, 22.472], [0.6, 6.576, 18.013], [6.112, 6.289, 22.466], [4.359, 8.956, 23.569], [2.612, 4.856, 24.001], [4.652, 0.524, 18.148], [7.768, 2.976, 14.543], [0.856, 7.697, 21.985], [7.597, 6.7, 16.59], [3.46, 8.355, 16.307], [4.483, 1.868, 19.619], [6.113, 4.855, 23.994], [0.858, 2.448, 21.99], [6.823, 0.373, 16.034], [6.277, 9.863, 17.81], [6.111, 1.039, 22.471], [9.61, 2.412, 23.942], [2.607, 7.664, 23.94], [6.11, 10.103, 23.997], [2.611, 10.105, 23.998], [4.359, -0.076, 22.178], [7.859, 2.447, 21.986], [6.035, 3.127, 18.9], [9.659, 4.988, 18.374], [7.886, 2.041, 19.692], [1.526, 3.004, 18.255], [4.094, 8.224, 20.018], [5.946, 6.493, 20.347], [4.063, 7.602, 18.132], [0.86, 8.952, 23.569], [7.86, 8.952, 23.567], [9.611, 10.102, 23.999], [3.777, 9.492, 14.642], [9.121, 5.452, 16.37], [0.511, 4.008, 19.502], [7.623, 7.5, 19.813], [8.641, 3.248, 18.279], [7.861, -0.078, 22.18], [0.891, 0.206, 19.892], [5.737, 10.039, 14.532], [9.609, 7.66, 23.937], [0.918, 7.442, 19.764], [2.323, 9.12, 19.898], [7.862, 3.705, 23.567], [6.161, 1.133, 20.431], [9.609, 4.854, 23.996], [6.02, 5.452, 16.547], [0.861, 3.704, 23.574], [2.63, 1.241, 20.305], [6.109, 2.415, 23.939], [1.502, 8.87, 16.139], [0.861, -0.079, 22.179], [0.862, 5.169, 22.18], [2.609, 2.414, 23.944], [9.612, 6.288, 22.467], [4.351, 7.699, 21.984], [7.794, 8.35, 17.913], [4.359, 5.173, 22.179], [6.018, 8.941, 19.684], [3.449, 3.375, 18.602], [7.792, 0.6, 18.342], [5.133, 7.276, 12.436], [7.202, 2.273, 12.567], [9.583, 6.52, 20.25], [10.263, 0.847, 15.325], [7.281, 6.743, 14.51], [5.018, 1.493, 14.622], [5.053, 5.879, 14.222], [9.648, 10.031, 17.009], [5.126, 8.935, 10.408], [4.938, 5.236, 18.599], [10.203, 3.071, 14.876], [0.836, 4.964, 13.664], [3.125, 6.676, 15.477], [9.252, 0.874, 10.515], [5.617, 8.628, 16.191], [1.6, 10.439, 14.205], [0.69, 6.536, 15.621], [4.365, 3.798, 15.18], [6.392, 2.726, 16.364]]}, "run_times": ["melt and quench of 2 cells with the learned potential PET-MAD, 64 runs (164 atoms): 2,375 to 5,383 s each on 4 vCPUs (AMD EPYC, Intel Xeon).", "r²SCAN relaxation, 128 runs (164 atoms): 133 to 978 s each on 16 vCPUs (AMD EPYC, Intel Xeon).", "HSE06 single point, 4 runs (164 atoms): 462 to 799 s each on 16 vCPUs (AMD EPYC, Intel Xeon)."]}